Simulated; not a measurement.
{"formula": "Fe3Ga", "space_group": "P6_3/mmc", "property": "orbital make-up of the electronic states", "method": {"name": "r²SCAN, with Löwdin's projections of the states", "program": "our DFT code", "known_error": "In our tests on 61 crystals, our DFT code and VASP agreed within 0.05 eV on a centre and 1 point on a share nine times in ten, but another choice of orbitals often changes a share by 10 to 60% of itself, and typically moves a centre by 0.1 eV, or by 0.3 for an early metal's d and 0.7 for a metal's p."}, "notes": ["Our DFT code projects the states on free atoms' orbitals, made orthogonal by Löwdin's method, and our own script averages over energy, so counts and shares are approximate.", "A shell's centre is the mean energy of the middle 80% of its filled states, over all its element's atoms, and its marks are the means around their 10% and 90% points. Its count includes its share of the bonds, so a formally empty shell has one too.", "Energies are from the Fermi level, and states are counted down to −12 eV, or −17 for Ga 4s and Ga 4p. A shell may have gaps between its marks, so its centre is a mean and needn't be a level. Weight in a distant band can pull a mark far out, and the centre too.", "Densities of states are of both spins, and are converged to about 5%, except beside narrow peaks and in dips. Those at the Fermi level are averaged over about 0.1 eV, so beside a steep edge they take in its tail.", "The rest of the states lies in shells that aren't named, such as most elements' outer s, or in no orbital, as between the atoms. Most metals' empty p shells aren't projected on, so their neighbours' counts and shares take in part of that weight.", "The remaining notes are on the crystal's structure and ground state.", "A real form can lie above another if it is made at high pressure or temperature. DFT can also misrank two forms, as r²SCAN puts rutile above anatase, and hcp Co above bcc.", "r²SCAN puts the magnetic metals Cr, Fe and Co too low in energy beside many of their compounds, so one that has been made can seem unstable, most of all where that element is among its competing phases.", "r²SCAN can give a metal moments that are too large, or that the real one lacks, and can choose the wrong order."], "structure": {"cell": {"a": 5.162, "c": 4.228}, "sites": [["Fe", "6h", 0.8405, 0.681, 0.25], ["Ga", "2c", "1/3", "2/3", 0.25]], "relaxed_in": "r²SCAN", "starting_structure": "a calculated one from the Materials Project"}, "values": {"filled_shells": {"Fe 3d": {"electrons_per_atom": 6.8, "centre_eV": -2.58, "lower_mark_eV": -4.6, "upper_mark_eV": -0.8}, "Ga 4s": {"electrons_per_atom": 1.3, "centre_eV": -7.49, "lower_mark_eV": -9.7, "upper_mark_eV": -3.0}, "Ga 4p": {"electrons_per_atom": 2.8, "centre_eV": -3.77, "lower_mark_eV": -6.9, "upper_mark_eV": -1.1}}, "states_at_the_fermi_level_per_eV_per_atom": 0.49, "mean_states_per_eV_per_atom_in_ranges_from_the_fermi_level": {"−1.5 to 0 eV": 0.92, "−0.3 to 0 eV": 0.69, "0 to 0.3 eV": 0.51, "0 to 1.5 eV": 0.59}, "shares_at_the_fermi_level_percent": {"Fe 3d": 76, "Ga 4p": 15, "Ga 4s": 2, "the rest": 7}, "states_at_the_fermi_level_per_eV_per_atom_of_its_element": {"Fe 3d": 0.5, "Ga 4s": 0.038, "Ga 4p": 0.29}}, "ground_state": {"method": "r²SCAN", "program": "our DFT code", "energy_above_hull_meV_per_atom": 38, "magnetic_order": "ferromagnetic"}, "notes_on_the_results": {"notes": ["Within 1.5 eV of the Fermi level the density of states, per eV and atom and averaged over about 0.1 eV, is highest (1.42) at the lower end of that range. Within 1.5 eV of the Fermi level it is lowest (0.43) at +0.55 eV.", "The remaining notes are on the crystal's structure and ground state.", "The crystal lies 38 meV per atom above another structure of this formula, a measured one (COD 1525358) in space group Pm-3m."]}, "run_times": {"this_property": ["Our DFT code, r²SCAN single point with density of states (8 atoms, 576 k-points, 3,600-point k-mesh for the density of states, spin-polarised): 25 s on 16 vCPUs (AMD EPYC)."]}}